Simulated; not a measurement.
{"material": "amorphous C₅₆Si₄₄ at 2.484 g/cm³", "family": "covalent amorphous films", "design": {"base": "C", "second": "Si", "second_percent": 44, "third": null, "third_percent": 0, "fourth": null, "fourth_percent": 0, "packing": 94}, "nominal_atomic_percent": {"C": 56.0, "Si": 44.0}, "method": "One cell of this glass, which learned potentials quenched from the melt and DFT then relaxed. One cell's values scatter about the glass's. Springs hindered gas molecules from forming while it was hot, and where there is Si they also hinder any O from bonding to C or H. The density is an input. So fast a quench leaves far more dangling bonds than a real film has, and the composition may really crystallise or unmix. VASP then calculated the cells in r²SCAN+rVV10 at one k-point, without spin. A cell counts as relaxed if no force is over 0.15 eV/Å. A learned potential proposes how the ions follow a strain or a field, and directions in which it slides are pinned. That can leave one cell's modulus a fifth too high. The moduli are Voigt's averages, an upper bound. Neighbours are counted within 0.4 Å of the sum of their covalent radii but not across four-membered rings, and their means are over the atoms other than hydrogen. The mean bond length averages each kind of bond's median, and leaves out bonds to hydrogen. The formation energy is from the elements' crystals and molecules, whose runs had their own cutoff and k-meshes, with no correction. The electrons' responses are plain r²SCAN's. The spectrum is of independent electrons on a finer mesh, with the empty bands raised by HSE06's shift. The index is at 633 nm, from ε∞ in a finite field, with that spectrum's dispersion. A defect's absorption can pull a cell's index below √ε∞.", "check_against_measurements": {"summary": "Against measurements on deposited films, at their measured densities, this method's mean error, and its root-mean-square error in a change, were: Young's modulus 15% high and 31% (9 cases, and 4 with no value); index 31% high and 76% (10 cases, and 7 with no value); dielectric constant κ 4% low and 23% (13 cases, and 1 with no value). Over amorphous materials of all sorts, they were 1% high and 2% for 50 bond lengths, and 1% high and 13% for 53 coordination numbers. The index did no better than predicting no change. No formation energy or thermal conductivity was compared.", "properties": {"Young's modulus": {"bar": "missed, with an error in a change of 31%, against a bar of 22% and 143% for predicting no change", "least_change_taken_as_resolved": "37%"}, "dielectric constant κ": {"bar": "missed, with an error in a change of 23%, against a bar of 15% and 40% for predicting no change", "least_change_taken_as_resolved": "27%"}, "mean bond length": {"bar": "missed, with an error in a change of 2.7% among films, against a bar of 2% and 22% for predicting no change", "least_change_taken_as_resolved": "4%"}, "mean coordination number": {"bar": "missed, with an error in a change of 13% (15% among films), against a bar of 10% and 69% for predicting no change", "least_change_taken_as_resolved": "17%"}}, "failed": {"refractive index": "an error in a change of 76%, against a bar of 3.5% and 18% for predicting no change"}}, "atoms_in_the_cell": {"C": 56, "Si": 44}, "density_g_per_cm3": 2.484, "youngs_modulus_gpa": 226.303, "mean_coordination": 3.72, "mean_bond_length_angstrom": 1.888, "formation_energy_ev_per_atom": 0.367, "pressure_gpa": -8.341, "bulk_modulus_gpa": 115.464, "shear_modulus_gpa": 96.435, "hse06_gap_between_levels_at_gamma_ev": 0.591, "failures": ["It gave no response to a field. Its ε∞ was very uneven or far too large, as a level in the gap can make it, and is left out."], "structure_from_the_learned_potential": {"cubic_cell_side_angstrom": 10.846, "positions_angstrom": {"C": [[7.773, 6.552, 8.089], [2.158, 5.9, 7.278], [9.649, 4.077, 6.992], [9.545, 1.266, 3.726], [8.128, 2.391, 1.838], [8.352, 9.686, 8.799], [1.756, 1.986, 2.883], [6.883, 10.813, 3.319], [3.411, 10.836, 4.983], [1.207, 5.068, 10.004], [4.769, 3.666, 0.109], [3.752, 3.018, 0.715], [7.379, 5.157, 10.81], [5.241, 5.188, 2.801], [10.692, 4.271, 4.012], [5.747, 6.491, 5.716], [7.166, 9.143, 6.087], [8.655, 8.155, 0.094], [1.258, 9.79, 2.887], [9.126, 6.517, 5.629], [0.547, 8.57, 2.52], [5.603, 2.624, 7.999], [5.24, 5.166, 6.471], [10.398, 6.955, 8.537], [1.676, 4.598, 1.65], [9.439, 9.317, 4.438], [1.312, 0.989, 0.034], [7.473, 7.079, 2.386], [3.756, 7.918, 4.251], [4.494, 4.081, 3.557], [0.658, 7.321, 3.332], [7.57, 3.54, 4.928], [8.977, 1.23, 6.851], [9.529, 2.81, 1.441], [2.705, 2.899, 5.681], [1.343, 8.868, 9.446], [1.18, 8.394, 6.048], [6.939, 3.026, 2.033], [6.092, 10.183, 0.271], [5.003, 5.35, 8.152], [0.268, 3.534, 7.019], [9.495, 2.702, 9.681], [6.537, 1.042, 4.43], [6.958, 3.362, 8.072], [4.955, 1.679, 7.165], [2.23, 5.625, 5.691], [2.784, 3.096, 8.766], [6.913, 7.733, 3.315], [3.783, 10.466, 1.884], [0.655, 8.366, 10.505], [1.579, 4.292, 0.259], [9.987, 5.761, 0.902], [5.723, 9.49, 6.135], [9.27, 10.723, 0.827], [1.837, 0.502, 7.748], [0.786, 0.618, 5.384]], "Si": [[3.725, 6.711, 7.933], [10.636, 2.66, 3.007], [1.16, 4.083, 5.461], [8.727, 2.747, 8.04], [0.164, 6.518, 10.296], [3.197, 9.625, 3.536], [6.558, 3.886, 6.386], [0.306, 5.559, 2.463], [9.17, 4.632, 5.161], [7.885, 9.854, 10.57], [10.108, 1.5, 0.09], [10.575, 10.661, 4.161], [8.278, 1.723, 5.093], [4.484, 3.739, 9.04], [1.948, 0.442, 1.794], [5.651, 10.627, 1.927], [8.27, 10.332, 7.201], [5.188, 0.359, 5.701], [6.173, 2.877, 3.714], [8.442, 0.653, 2.365], [5.33, 6.732, 3.809], [0.157, 1.482, 6.887], [8.313, 6.547, 0.845], [6.798, 5.249, 8.944], [4.619, 8.033, 6.028], [2.967, 3.421, 2.372], [8.797, 7.932, 9.039], [7.425, 7.196, 6.341], [3.05, 1.956, 7.36], [1.958, 10.652, 9.491], [2.055, 7.248, 4.738], [6.104, 4.476, 1.206], [10.301, 7.833, 4.932], [10.224, 8.995, 0.9], [3.761, 4.424, 5.341], [9.216, 4.074, 0.112], [2.27, 1.467, 4.613], [2.265, 2.636, 10.499], [9.417, 5.885, 7.431], [4.258, 10.111, 0.003], [1.521, 4.412, 8.307], [7.651, 9.281, 4.247], [1.147, 7.608, 7.795], [1.874, 10.221, 6.179]]}}, "structure_relaxed_by_dft": {"cubic_cell_side_angstrom": 10.846, "positions_angstrom": {"C": [[7.767, 6.538, 8.083], [2.142, 5.909, 7.291], [9.649, 4.073, 6.992], [9.47, 1.355, 3.779], [8.108, 2.358, 1.839], [8.327, 9.668, 8.81], [1.721, 1.962, 2.868], [6.887, 10.812, 3.337], [3.402, 10.816, 4.95], [1.25, 5.104, 10.019], [4.791, 3.633, 0.086], [3.779, 2.956, 0.703], [7.391, 5.154, 10.809], [5.235, 5.199, 2.761], [10.707, 4.283, 4.002], [5.741, 6.483, 5.726], [7.186, 9.145, 6.075], [8.668, 8.16, 0.122], [1.489, 9.637, 2.68], [9.148, 6.527, 5.639], [0.611, 8.582, 2.5], [5.594, 2.616, 7.997], [5.21, 5.156, 6.499], [10.382, 6.962, 8.552], [1.728, 4.629, 1.657], [9.432, 9.298, 4.4], [1.301, 0.992, 0.014], [7.467, 7.004, 2.454], [3.769, 7.905, 4.255], [4.493, 4.074, 3.557], [0.638, 7.306, 3.364], [7.552, 3.566, 4.925], [8.96, 1.234, 6.85], [9.512, 2.818, 1.453], [2.694, 2.879, 5.662], [1.338, 8.871, 9.414], [1.151, 8.389, 6.042], [6.904, 2.987, 2.003], [6.14, 10.229, 0.277], [5.001, 5.324, 8.163], [0.265, 3.519, 7.025], [9.477, 2.7, 9.697], [6.518, 1.047, 4.443], [6.963, 3.362, 8.071], [4.956, 1.703, 7.118], [2.227, 5.625, 5.704], [2.775, 3.088, 8.76], [6.884, 7.729, 3.336], [3.828, 10.571, 1.859], [0.651, 8.392, 10.485], [1.624, 4.305, 0.273], [9.984, 5.74, 0.914], [5.73, 9.491, 6.123], [9.29, 10.732, 0.854], [1.837, 0.499, 7.719], [0.781, 0.597, 5.376]], "Si": [[3.715, 6.683, 7.986], [10.631, 2.665, 3.01], [1.16, 4.077, 5.472], [8.726, 2.752, 8.045], [0.154, 6.522, 10.306], [3.255, 9.593, 3.484], [6.526, 3.876, 6.39], [0.338, 5.58, 2.473], [9.185, 4.65, 5.157], [7.915, 9.864, 10.588], [10.124, 1.507, 0.116], [10.32, 10.779, 4.406], [8.214, 1.77, 5.126], [4.476, 3.72, 9.046], [1.972, 0.436, 1.764], [5.675, 10.717, 1.938], [8.272, 10.329, 7.21], [5.179, 0.346, 5.679], [6.149, 2.862, 3.7], [8.451, 0.646, 2.385], [5.304, 6.718, 3.824], [0.165, 1.496, 6.901], [8.314, 6.539, 0.863], [6.798, 5.236, 8.953], [4.624, 8.043, 6.025], [2.986, 3.399, 2.371], [8.766, 7.905, 9.048], [7.44, 7.189, 6.328], [3.033, 1.967, 7.341], [1.917, 10.656, 9.463], [2.058, 7.241, 4.741], [6.089, 4.458, 1.182], [10.34, 7.834, 4.916], [10.254, 9.021, 0.918], [3.759, 4.422, 5.34], [9.202, 4.08, 0.132], [2.256, 1.436, 4.578], [2.273, 2.62, 10.494], [9.418, 5.884, 7.443], [4.335, 10.236, 10.817], [1.518, 4.416, 8.316], [7.631, 9.268, 4.219], [1.133, 7.579, 7.788], [1.872, 10.195, 6.155]]}}, "run_times": ["melt and quenches on learned NEPs in LAMMPS, and an anneal on PET-MAD-S 1.6, 6 runs (100 atoms): 2,305 to 5,041 s each on 4 vCPUs (AMD EPYC, Intel Xeon).", "r²SCAN+rVV10 relaxation in VASP, 6 runs (100 atoms): 484 to 1,353 s each on 16 vCPUs (AMD EPYC).", "r²SCAN response to a field in VASP, with no result, 2 runs: 66 to 96 s each on 16 vCPUs (AMD EPYC).", "r²SCAN+rVV10 elastic constants in VASP, 6 runs (100 atoms): 553 to 1,432 s each on 16 vCPUs (AMD EPYC, Intel Xeon).", "HSE06 levels in VASP, 4 runs (100 atoms): 92 to 742 s each on 16 vCPUs (AMD EPYC).", "r²SCAN optical spectrum in VASP, 4 runs (100 atoms): 479 to 765 s each on 16 vCPUs (AMD EPYC).", "r²SCAN response to a field in VASP, 2 runs (100 atoms): 2,164 to 2,662 s each on 16 vCPUs (AMD EPYC).", "r²SCAN+rVV10 force constants in VASP, 2 runs (100 atoms): 475 to 682 s each on 16 vCPUs (AMD EPYC, Intel Xeon)."]}